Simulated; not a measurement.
{"formula": "YbOCl", "space_group": "R-3m", "property": "a calculation that gave no result", "of": {"calculation": "a core-hole calculation", "settings": {"element": "Yb", "functional": "hse06"}}, "method": {"name": "a core-hole calculation in HSE06, for the crystal as relaxed in r²SCAN+rVV10", "program": "dft"}, "notes": ["The remaining notes are on the crystal's structure and ground state.", "r²SCAN binds trivalent Yb too weakly, by about 0.6 eV for each Yb atom beyond its usual error, and divalent YbCl₂ by 0.4, in our tests against measurement. It also puts Yb's filled 4f levels too high, which narrows the gap of a compound of divalent Yb or closes it.", "Beside the open 4f shell of trivalent Ce, Eu or Yb, the gap in r²SCAN+rVV10 usually opens at the 4f levels, and was 4 to 8 times too narrow in our tests on five oxides.", "r²SCAN+rVV10 can choose the wrong magnetic order, or give one to a crystal that really has none."], "caution": "The crystal's structure or ground state is in some doubt; see the notes after the results.", "structure": {"cell": {"a": 3.71, "c": 27.546}, "sites": [["Yb", "6c", 0, 0, 0.1157], ["O", "6c", 0, 0, 0.1968], ["Cl", "6c", 0, 0, 0.3872]], "relaxed_in": "r²SCAN+rVV10", "starting_structure": "a calculated one from the Materials Project"}, "ground_state": {"method": "r²SCAN+rVV10", "program": "dft", "energy_above_hull_meV_per_atom": 0, "magnetic_order": "ferromagnetic", "kind_of_order_is_decided_in_this_method": false}, "notes_on_the_results": {"notes": ["The electrons did not reach self-consistency.", "The remaining notes are on the crystal's structure and ground state.", "Only estimates put some other structures of this formula higher, so one may still be lower. They rest partly on a stored DFT result in the DFT code's r²SCAN, shifted by a fit to the scale of the DFT code's r²SCAN+rVV10, and partly on a structure that a learned potential relaxed, and DFT didn't.", "The magnetic order is undecided, since the lowest states are too close to rank with confidence.", "The gap depends on the order: in r²SCAN+rVV10 and on the same k-points, another state, with opposed spins and no net moment, has a gap that is 0.08 eV wider."]}, "run_times": {"this_calculation": ["HSE06 single point (6 atoms, 100 k-points, spin-polarised): 82 s on 16 vCPUs (AMD EPYC).", "PBEsol+U DFPT permittivity and Born charges with their ground state (6 atoms, 432 k-points, 576-point k-mesh for the field's response in a reduced basis, 1,536-point k-mesh for the sum of the electric susceptibility, spin-polarised): 4.2 min on 16 vCPUs (Intel Xeon).", "pydefect, image-charge correction: 2 s on 4 vCPUs (AMD EPYC).", "HSE06 ΔSCF core-level binding energy from a ground state and a core-hole run, with its SCF unconverged (54 atoms, 9 k-points, spin-polarised): 9.9 min on 32 vCPUs (Intel Xeon).", "Together these used 6.8 vCPU-hours."]}}